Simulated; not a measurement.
{"compound": "C12H28GeN2S2Se", "formula": "C12H28GeN2S2Se", "g_per_mol": 416.1, "smiles": "CN(C)CC(C)(C)[S][Ge]1([Se-])[S]C(C)(C)C[N+]1(C)C", "crystal": "The start is a measured structure (at 296 K, Kim et al., 2017, doi:10.1021/acs.inorgchem.6b02697; COD 4345907). As it's used here, it's in P2_1/c and is made of molecules, with 4 C12H28GeN2S2Se in a primitive cell.", "method": "Plane-wave PAW DFT in VASP 6.6.1, at 520 eV, without spin–orbit coupling. rev-vdW-DF2 relaxed the crystal, with its cell and in its starting symmetry unless a mode at Γ proved clearly unstable, and the free molecule. r²SCAN-D4, r²SCAN+rVV10 and, in all but the dearest crystals, PBE0-D4 are single points on those structures. The compound is taken to stay this crystal and to evaporate whole: melting, other crystal forms, the loss of a ligand and decomposition weren't calculated, so a value doesn't show that it can be sublimed. Each molecule is in a cube that keeps it over 9 Å from its images, with a dipole correction. The crystal's k-mesh is 2×2×1 for its energies, in a primitive cell of 7.8×12.1×19.1 Å, and repeats over at least 10.5 Å for its relaxation. PBE0's exact exchange is cut off at 7 Å in both phases. No larger or smaller molecule was tried in the vapour. Its vibrations weren't calculated, so it has no vapour pressure, and the crystal's stability is untested.", "known_errors": ["In a check against measurements, rev-vdW-DF2 met our marks for enthalpies and temperatures, but missed our mark for changes between like compounds. They're mostly halides, carbonyls, cyclopentadienyls and β-diketonates, with no amide or alkoxide. Some vibrations, single points and gases' shapes were redone after its first scores.", "On 69 measured crystals the enthalpy's mean error was 13% in rev-vdW-DF2, 13% in r²SCAN-D4, 19% in r²SCAN+rVV10 and 11% in PBE0-D4, with biases of +8%, +3%, +17% and +3%. Part of that is the measurements', as two of one compound differ by 13% on average, in the 39 that have several. In rev-vdW-DF2 the change between 92 like pairs was off by 14 kJ/mol (81% of its mean size), with the right sign in 40 of the 53 changes of 10 kJ/mol or more.", "On 29, the kelvins at which a measured pressure is reached were off by 8%, 12%, 8% and 12%, in that order of methods, and the pressures by a mean 1.0, 1.6, 1.0 and 1.7 powers of ten. For the 16 metal-organics, hypothetical packings included, log10 of the calculated pressure over the measured one averaged +1.2, +1.9, +0.1 and +2.4, and 9 M(acac)3's entropies of sublimation were 12 to 20% too high, which r²SCAN+rVV10's high enthalpies offset.", "Hypothetical packings were off by 24% in 25 enthalpies and 15% in 6 temperatures, in rev-vdW-DF2. The worst temperature, ZrBr4's, was off by -44%.", "A second DFT program, our DFT code, repeated 44 early crystals' static energies on the same structures. It differed by a mean 1.5% in r²SCAN+rVV10, but was always lower in rev-vdW-DF2: by 4 to 7% for compounds with carbon, and by up to 18% for halides.", "In small crystals, 680 eV (six tested) or finer grids (five) moved the static energies by 0.6% at most. Another 3 Å on the least vacuum and the mesh's least repeat (eleven) moved them by up to 0.3%, or 2% in SbI3. A larger cell for the vibrations moved six crystals' entropies by up to 1.6%, and their lowest optical modes by up to 7%, but in 39 whose first cell had forces of over 0.04 eV/Å it moved the entropy by up to 6%, and in 17 of those a low mode by 10 to 58%. ", "For a random 30 early molecules of over 35 atoms, a longer search of the gas's shapes, from another seed, gained at most 0.6 kJ/mol (0.3% of the static energy). "], "spin": {"net_unpaired_electrons": "0", "about": "No other spin of the crystal's own molecule was calculated."}, "sublimation": [{"change": "C12H28GeN2S2Se, crystal → C12H28GeN2S2Se, gas", "static_energy_kJ_per_mol": {"rev-vdW-DF2": 141.9, "r²SCAN-D4": 127.1, "r²SCAN+rVV10": 145.5, "PBE0-D4": 123.7, "range": "21.8 kJ/mol, 16% of their mean size"}, "enthalpy_at_298_K_kJ_per_mol_guessed_as_2RT_less": {"rev-vdW-DF2": 137.0, "r²SCAN-D4": 122.1, "r²SCAN+rVV10": 140.6, "PBE0-D4": 118.7, "range": "21.9 kJ/mol, 17% of their mean size"}}], "parts_of_the_first_static_energy_kJ_per_mol": {"parting_the_rigid_molecules_in_rev-vdW-DF2": 148.3, "their_relaxing_in_the_gas_in_rev-vdW-DF2": -6.3, "the_D4_term_of_r²SCAN-D4": 75.6, "the_D4_term_of_PBE0-D4": 120.7}, "in_rev-vdW-DF2": {"mean_bonds_Å": {"measured": {"Ge–Se": 2.246, "Ge–S": 2.239, "Ge–N": 2.21}, "relaxed_crystal": {"Ge–Se": 2.287, "Ge–S": 2.277, "Ge–N": 2.231}, "gas": {"Ge–Se": 2.257, "Ge–S": 2.275, "Ge–N": 2.315}}, "crystal": {"density_g_per_cm3": 1.611, "short_contacts_between_molecules_Å": {"Se···H": 2.76, "H···H": 2.21, "C···H": 2.82}, "space_group": "P2_1/c", "hall_symbol": "-P 2ybc", "cell_Å_and_degrees": [7.794, 19.08, 12.272, 90.0, 109.913, 90.0], "fractional_sites": "Se 0.9681 0.8441 0.8841; Ge 0.7915 0.8890 0.7089; S 0.8892 0.9856 0.6378; S 0.5123 0.8438 0.6082; N 0.6346 0.9748 0.7729; N 0.8807 0.8214 0.5898; C 0.5564 0.9465 0.8576; C 0.4906 0.0101 0.6780; C 0.1026 0.0523 0.8382; C 0.8388 0.1190 0.7038; C 0.4756 0.7456 0.4361; C 0.5264 0.6995 0.6342; C 0.7893 0.0214 0.8324; C 0.9032 0.0472 0.7583; C 0.5808 0.7574 0.5654; C 0.8224 0.8506 0.4710; C 0.0809 0.8118 0.6320; C 0.7899 0.7540 0.5961; H 0.5109 0.9897 0.9016; H 0.6612 0.9151 0.9217; H 0.4385 0.9132 0.8125; H 0.4458 0.0581 0.7113; H 0.5417 0.0237 0.6076; H 0.3726 0.9749 0.6435; H 0.1122 0.0885 0.9104; H 0.1882 0.0727 0.7900; H 0.1543 0.0004 0.8740; H 0.8453 0.1571 0.7729; H 0.6989 0.1179 0.6416; H 0.9277 0.1385 0.6573; H 0.5195 0.6959 0.4082; H 0.4979 0.7873 0.3808; H 0.3279 0.7419 0.4204; H 0.5656 0.6478 0.6091; H 0.3776 0.6990 0.6148; H 0.5946 0.7070 0.7279; H 0.7401 0.0677 0.8678; H 0.8784 0.9908 0.9060; H 0.8377 0.8103 0.4102; H 0.9088 0.8961 0.4702; H 0.6799 0.8679 0.4458; H 0.1196 0.7757 0.5737; H 0.1253 0.7911 0.7209; H 0.1460 0.8629 0.6324; H 0.8526 0.7364 0.6867; H 0.8220 0.7155 0.5381"}, "gas": {"C12H28GeN2S2Se": {"search": "The learned potential OrbMol-v2 relaxed 32 shaken starts, with any groups turned, and no other isomer tried. DFT relaxed the shape that it has in the crystal's start, and the potential's lowest. The second ended lower, by 0.4 kJ/mol.", "dipole_D": 3.39, "structure_Å": "Se 0.661 -1.194 -1.799; Ge 0.000 -0.001 -0.001; S -1.917 1.222 0.022; S 1.200 0.074 1.930; N 0.887 2.062 -0.565; N -1.110 -1.659 1.172; C 2.273 1.913 -1.048; C 0.838 3.032 0.545; C -2.226 1.837 -2.657; C -2.101 3.738 -1.028; C 1.064 -1.863 3.853; C 2.515 -2.360 1.870; C -0.004 2.420 -1.686; C -1.529 2.361 -1.394; C 1.186 -1.741 2.327; C -1.887 -1.136 2.311; C -1.987 -2.430 0.270; C 0.041 -2.485 1.587; H 2.650 2.873 -1.446; H 2.295 1.139 -1.827; H 2.905 1.589 -0.210; H -0.156 3.013 1.009; H 1.587 2.750 1.297; H 1.063 4.051 0.177; H -1.996 2.495 -3.515; H -3.317 1.822 -2.520; H -1.883 0.819 -2.893; H -1.971 4.430 -1.878; H -1.613 4.176 -0.147; H -3.179 3.661 -0.817; H 1.138 -2.924 4.146; H 0.113 -1.465 4.232; H 1.882 -1.318 4.348; H 3.360 -1.899 2.403; H 2.655 -2.216 0.789; H 2.521 -3.443 2.087; H 0.248 3.437 -2.050; H 0.228 1.698 -2.483; H -2.218 -1.965 2.965; H -2.771 -0.610 1.926; H -1.274 -0.429 2.883; H -2.411 -3.305 0.796; H -1.403 -2.752 -0.603; H -2.802 -1.776 -0.072; H 0.444 -2.911 0.656; H -0.313 -3.318 2.229"}}}, "run_times": ["r²SCAN single point on a molecule, to choose its spin, in VASP (46 atoms): 48 s on 16 vCPUs (Intel Xeon).", "rev-vdW-DF2 relaxation of a crystal and its cell in VASP (184 atoms): 1,016 s on 16 vCPUs (AMD EPYC).", "single points on a crystal, up to r²SCAN+rVV10, in VASP (184 atoms): 976 s on 16 vCPUs (Intel Xeon).", "single points on a crystal, up to PBE0, in VASP (184 atoms): 3,173 s on 32 vCPUs (Intel Xeon).", "rev-vdW-DF2 single point on a molecule in its crystal's shape, in VASP (46 atoms): 136 s on 16 vCPUs (Intel Xeon).", "a search of a molecule's shapes, with the learned potential OrbMol-v2 (46 atoms): 130 s on 8 vCPUs (AMD EPYC).", "rev-vdW-DF2 relaxation of a molecule in VASP, 2 runs (46 atoms): 317 to 611 s each on 16 vCPUs (Intel Xeon).", "single points on a molecule, up to r²SCAN+rVV10, in VASP (46 atoms): 374 s on 16 vCPUs (Intel Xeon).", "single points on a molecule, up to PBE0, in VASP (46 atoms): 235 s on 16 vCPUs (AMD EPYC)."]}